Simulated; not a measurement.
{"reaction": "[Cu(H₂O)₆]²⁺ + H₂NSO₃⁻ ⇌ [Cu(H₂NSO₃)(H₂O)₅]⁺ + H₂O", "what": "Binding of H₂NSO₃⁻, to give Cu(II) with 1 × sulfamate, at a net charge of +1", "ligand": {"name": "sulfamate", "as_a_neutral_molecule": "H₃NSO₃", "SMILES_without_its_movable_protons,_and_with_its_donors_numbered": "[O-:1]S([NH2:4])(=[O:2])=[O:3]"}, "about": "An equilibrium in water at 25 °C and infinite dilution, of the sort that decides what wet etches, cleans and polishes dissolve and keep in solution. A complex here has one central atom, and is given in its lowest form found, with whatever number of bound waters that has. Ions and ligands are crossed to fill series, so many of these species would really precipitate, polymerise or react further, or form too slowly to be seen, and none of that is considered.", "series": ["Binding of H₂NSO₃⁻, to give M(II) with 1 × sulfamate, at a net charge of +1", "Binding of L, with a charge of −1, to give Cu(II) with 1 × L, at a net charge of +1", "Binding of H₂NSO₃⁻, to give Cu(II) with n × sulfamate, at a net charge of +2 − n"], "method": {"solvent": "There are two models of the water, both inside a continuum. The fuller one gives each solute 12 explicit outer waters, beyond any that are bound to its centre. The other has no outer waters. The continuum has no hydrogen bonds, and hydrates small or highly charged ions too weakly, so without outer waters a reaction that neutralises charge is often too favourable by many powers of ten.", "structures": "The learned potential OrbMol-v2, with a cheap continuum and corrections from DFT, searched the number of bound waters, the donors, the protons' places, the shape and the conformation. The lowest forms were then relaxed in B3LYP-D4 by PySCF, in C-PCM water with SMD's radii, with def2-SVP on H to F, def2-TZVP on heavier atoms (less the main groups' f functions), and diffuse functions on N, chalcogens and halogens. They were ranked by their free energy in ωB97M-V, the main method, less 8 kJ/mol for each bound water, which is our estimate of its gain from outer waters. The lowest was given outer waters, as were any close second and any likely form with one or two more bound waters, which may last only among outer ones. The lowest of those was then taken, by that method and the potential's vibrations, or by DFT's own where those were in doubt. It's used in every method. The model with no outer waters uses the form from which that cluster was begun, which needn't be its own lowest. Except under its clusters, a species is described below as it is with no outer waters.", "outer_waters": "The learned potential searched about 250 arrangements of the outer waters on that form, and B3LYP-D4 relaxed the whole of the likeliest cluster in which the solute keeps its protons and ligands. Its vibrations are from one-sided differences of DFT's forces, less the potential's estimate of their anharmonic error. A solute X has the chemical potential of X(H₂O)₁₂, less that of (H₂O)₁₂ at a twelfth of the liquid's concentration. One minimum so stands for the liquid's many arrangements. Bound waters may come off as it relaxes, which leaves more than 12 outer ones, and those further ones are subtracted at water's own chemical potential. The solute's conformation isn't searched again among the waters, so it may keep an inner hydrogen bond that they would really open. A free ligand, or an ion with only water's ligands, usually has the mean of two or three independent searches. Any CCSD(T) value with outer waters is ωB97M-V's, plus what CCSD(T) changes in the reaction without them, in which each proton is for this counted as H₃O⁺ less H₂O. There is none if a species has another form among the waters.", "free_energies": "All methods share the terms for nuclear motion: a rigid rotor with B3LYP-D4's unscaled harmonic vibrations, from differences of its forces, with Grimme's free-rotor entropy for modes under about 100 cm⁻¹. Small imaginary wavenumbers, which waters' nearly free turns often give, count as real. The terms include the spin's multiplicity and the symmetry number, which for a complex and its clusters is that of its donors on the nearest ideal polyhedron, halved if it's chiral and its ligand isn't. A linear complex has the whole molecule's, if that is larger. Other forms, conformers and orbital degeneracy aren't counted. Solutes are at 1 mol/L, and water is the pure liquid.", "energies": "Final energies are single points by PySCF, in the def2-TZVPD basis with density fitting, in SMD's continuum of water at 25 °C, with SMD18's radii for Br and I and at least 2 Å for each metal. Elements past Kr have def2's scalar-relativistic core potentials, and there is no other relativity, no spin–orbit coupling and no counterpoise correction. The second continuum is C-PCM, with 1.2 times the van der Waals radii (1.32 Å for H, and at least 2.4 Å for metals) and no surface tensions. The values in a vacuum are on the same structures. There most ions with two or more negative charges don't bind their last electrons, which only the basis holds in. Open shells are unrestricted. Several fillings of the centre's open shell were tried where its levels lie close.", "water": "With outer waters, a water molecule's chemical potential is the step from (H₂O)₁₂ to (H₂O)₁₃, by the means of about 16 searches of each. Without them, it's that of one molecule in the continuum, at 55.34 mol/L.", "properties": "Charges, spins and Wiberg's bond orders are of ωB97M-V's orbitals in SMD, in intrinsic atomic orbitals that are built on the free atoms' Hartree–Fock orbitals. The frontier levels are that calculation's too, where the lowest empty one is often a diffuse state, and the dipole is about the centre of mass.", "tests": "Of 464 species that were searched again with twice the starts, 13 came out over 14 kJ/mol lower with outer waters, which is 2.5 powers of ten in a constant, and 13 as much higher. The largest fall was 25 kJ/mol. Of 925 searches of outer waters on ions that had several, 1 ended over 25 kJ/mol above their middle one, or the lower of two. Such a stray is left out, but wouldn't be noticed in a complex with a ligand, which nearly always has only one. In 189 reactions with no outer waters, ωB97M-V/def2-QZVPPD was 2.9 kJ/mol from the main method on average (4.2% of their free energies' mean size). In 189 reactions with no outer waters, ωB97M-V by Psi4 was 0.9 kJ/mol from the main method on average (1.3% of their free energies' mean size).", "runs": "The runs below include those on rival forms, whose warnings needn't apply to the forms that are used."}, "results": [{"model": "with 12 outer waters", "equation": "[Cu(H₂O)₆]²⁺ + H₂NSO₃⁻ ⇌ [Cu(H₂NSO₃)(H₂O)₅]⁺ + H₂O", "known_error": "Against 553 binding constants that were measured, or follow from measured constants, ωB97M-V's values with 12 outer waters were 2.5 powers of ten off on average (50% of their mean size), with a mean error of +1.8. The other methods' average misses were: PBE0-D3(BJ) 3.3, r²SCAN-D4 2.9, CCSD(T) 2.5 (on 131). Between like-charged cases that differ only in the ion or the ligand, the 2741 changes were off by 67% of their measured mean size, and 92% of the 1754 of a power of ten or more had the right sign. Within one oxidation state, the 2708 changes were off by 67% of their measured mean size, and 92% of the 1736 of a power of ten or more had the right sign. The check of ωB97M-V, whose marks were 2 powers of ten, 50% and 85%, was missed. For the 270 with a ligand that we class, like this one, as binding by one donor, the mean error was +0.3, with a standard deviation of 1.9. For the 137 with this case's charges, the mean error was +1.3, with a standard deviation of 2.0. For the 59 with this ion, the mean error was +2.8, with a standard deviation of 2.0. Too few have this ligand to give an error for those.", "scatter": "Independent searches of one solute's outer waters scatter by about 6 kJ/mol, which here is a standard deviation of about 1.3 in the value.", "log₁₀ K of binding": {"ωB97M-V": 1.6, "PBE0-D3(BJ)": 3.5, "r²SCAN-D4": 2.8}, "agreement": "The 3 methods agree in sign, and span 1.9, or 119% of ωB97M-V's value. They share the structures and the model of the water, whose errors aren't in that spread."}, {"model": "with no outer waters", "equation": "[Cu(H₂O)₆]²⁺ + H₂NSO₃⁻ ⇌ [Cu(H₂NSO₃)(H₂O)₅]⁺ + H₂O", "known_error": "Against 553 binding constants that were measured, or follow from measured constants, ωB97M-V's values with no outer waters were 9.3 powers of ten off on average (185% of their mean size), with a mean error of +9.3. The other methods' average misses were: PBE0-D3(BJ) 10.0, r²SCAN-D4 10.1, LC-ωPBE-D3(BJ) 10.4, CCSD(T) 9.1 (on 188). Between like-charged cases that differ only in the ion or the ligand, the 2741 changes were off by 121% of their measured mean size, and 93% of the 1754 of a power of ten or more had the right sign. Within one oxidation state, the 2708 changes were off by 120% of their measured mean size, and 93% of the 1736 of a power of ten or more had the right sign. The check of ωB97M-V, whose marks were 2 powers of ten, 50% and 85%, was missed. For the 270 with a ligand that we class, like this one, as binding by one donor, the mean error was +6.9, with a standard deviation of 5.1. For the 137 with this case's charges, the mean error was +7.7, with a standard deviation of 4.2. For the 59 with this ion, the mean error was +9.6, with a standard deviation of 5.4. Too few have this ligand to give an error for those.", "log₁₀ K of binding": {"ωB97M-V": 3.5, "PBE0-D3(BJ)": 5.1, "r²SCAN-D4": 5.5, "LC-ωPBE-D3(BJ)": 4.7}, "agreement": "The 4 methods agree in sign, and span 2.0, or 57% of ωB97M-V's value. They share the structures and the model of the water, whose errors aren't in that spread.", "in_another_continuum": {"ωB97M-V in C-PCM": 6.5}}], "free_energy's_parts_kJ_per_mol": {"ωB97M-V energy in a vacuum": -777.6, "ωB97M-V SMD solvation": 728.8, "B3LYP-D4 nuclear motion, with spin and symmetry": 28.6, "total with no outer waters": -20.3, "ωB97M-V change to the model with outer waters": 10.9, "total with 12 outer waters": -9.4}, "second_search": {"about": "The species were searched again, with twice the starts and other random numbers, and their outer waters once more. The record's other values are the first search's.", "equation": "[Cu(H₂O)₆]²⁺ + H₂NSO₃⁻ ⇌ [Cu(H₂NSO₃)(H₂O)₅]⁺ + H₂O", "ωB97M-V's log₁₀ K of binding": {"with 12 outer waters": 4.4, "with no outer waters": 3.6}, "ωB97M-V_free_energy_above_the_first_search's_form_with_no_outer_waters_kJ_per_mol": {"[Cu(H₂O)₆]²⁺": 0.4, "H₂NSO₃⁻": 0.0, "[Cu(H₂NSO₃)(H₂O)₅]⁺": 0.2}}, "species": [{"species": "[Cu(H₂O)₆]²⁺", "spin": "doublet", "spins_tried": ["doublet"], "ωB97M-V_⟨S²⟩": 0.751, "coordination_number": 6, "shape": "octahedral", "bonds_to_the_centre": [{"donor": "H₂O", "B3LYP-D4_lengths_Å": [2.022, 2.025, 2.027, 2.028, 2.302, 2.309], "ωB97M-V_bond_orders": [0.18, 0.18, 0.18, 0.18, 0.07, 0.07]}], "ωB97M-V_charges_e": {"Cu": 1.49, "H₂O, on average": 0.09}, "ωB97M-V_spin_on_the_centre": 0.81, "most_positive_proton": {"on": "O", "ωB97M-V_charge_e": 0.442, "B3LYP-D4_bond_length_Å": 0.973}, "ωB97M-V_levels_eV": {"highest filled": -11.1, "lowest empty": -1.126}, "ωB97M-V_dipole_D": 3.8, "ωB97M-V_SMD_solvation_energy_kJ_per_mol": -919.8, "B3LYP-D4_zero_point_energy_kJ_per_mol": 385.2, "B3LYP-D4_symmetric_stretch_of_the_bonds_to_the_centre_cm⁻¹": 373, "symmetry_number": 24, "searched": {"relaxations by the learned potential": 264, "constitutions ranked by DFT": 8, "forms that DFT began to relax": 6}, "other_forms": [{"form": "[Cu(H₂O)₅]²⁺", "spin": "doublet", "shape": "square pyramidal", "donors": {"H₂O": 5}, "free_energy_above_it_with_no_outer_waters_kJ_per_mol": {"ωB97M-V": 5.5, "PBE0-D3(BJ)": 2.9, "r²SCAN-D4": 5.8, "LC-ωPBE-D3(BJ)": -0.2}}, {"form": "[Cu(H₂O)₄]²⁺", "spin": "doublet", "shape": "square planar", "donors": {"H₂O": 4}, "free_energy_above_it_with_no_outer_waters_kJ_per_mol": {"ωB97M-V": 33.1, "PBE0-D3(BJ)": 29.0, "r²SCAN-D4": 35.6, "LC-ωPBE-D3(BJ)": 23.6}}], "its_clusters_with_outer_waters": [{"hydrogen_bonds_given_to_the_outer_waters": 12, "hydrogen_bonds_taken_from_them": 5, "ωB97M-V_charge_on_them_e": 0.58, "B3LYP-D4_bonds_to_the_centre_Å": {"H₂O": [2.018, 2.023, 2.03, 2.035, 2.403, 2.435]}, "ωB97M-V_chemical_potential_less_that_with_no_outer_waters_kJ_per_mol": -25.5}, {"hydrogen_bonds_given_to_the_outer_waters": 12, "hydrogen_bonds_taken_from_them": 4, "ωB97M-V_charge_on_them_e": 0.6, "B3LYP-D4_bonds_to_the_centre_Å": {"H₂O": [1.963, 1.994, 2.066, 2.082, 2.33, 2.508]}, "ωB97M-V_chemical_potential_less_that_with_no_outer_waters_kJ_per_mol": -27.8}, {"hydrogen_bonds_given_to_the_outer_waters": 12, "hydrogen_bonds_taken_from_them": 4, "ωB97M-V_charge_on_them_e": 0.62, "B3LYP-D4_bonds_to_the_centre_Å": {"H₂O": [2.004, 2.019, 2.022, 2.033, 2.425, 2.428]}, "ωB97M-V_chemical_potential_less_that_with_no_outer_waters_kJ_per_mol": -25.9}]}, {"species": "H₂NSO₃⁻", "spin": "singlet", "most_positive_proton": {"on": "N", "ωB97M-V_charge_e": 0.327, "B3LYP-D4_bond_length_Å": 1.023}, "ωB97M-V_most_negative_donor's_charge_e": -1.08, "ωB97M-V_levels_eV": {"highest filled": -9.889, "lowest empty": 1.047}, "ωB97M-V_dipole_D": 5.49, "ωB97M-V_SMD_solvation_energy_kJ_per_mol": -295.9, "B3LYP-D4_zero_point_energy_kJ_per_mol": 103.3, "symmetry_number": 1, "searched": {"relaxations by the learned potential": 176, "constitutions ranked by DFT": 1, "forms that DFT began to relax": 1}, "its_clusters_with_outer_waters": [{"hydrogen_bonds_given_to_the_outer_waters": 2, "hydrogen_bonds_taken_from_them": 6, "ωB97M-V_charge_on_them_e": -0.24, "ωB97M-V_chemical_potential_less_that_with_no_outer_waters_kJ_per_mol": 7.6}, {"hydrogen_bonds_given_to_the_outer_waters": 2, "hydrogen_bonds_taken_from_them": 6, "ωB97M-V_charge_on_them_e": -0.25, "ωB97M-V_chemical_potential_less_that_with_no_outer_waters_kJ_per_mol": 9.0}, {"hydrogen_bonds_given_to_the_outer_waters": 2, "hydrogen_bonds_taken_from_them": 7, "ωB97M-V_charge_on_them_e": -0.27, "ωB97M-V_chemical_potential_less_that_with_no_outer_waters_kJ_per_mol": 6.2}]}, {"species": "[Cu(H₂NSO₃)(H₂O)₅]⁺", "spin": "doublet", "spins_tried": ["doublet"], "ωB97M-V_⟨S²⟩": 0.752, "coordination_number": 6, "shape": "octahedral", "opposite_each_other": ["H₂O and H₂O", "H₂O and H₂O", "H₂O and amide N of H₂NSO₃"], "bonds_to_the_centre": [{"donor": "amide N of H₂NSO₃", "B3LYP-D4_lengths_Å": [2.058], "ωB97M-V_bond_orders": [0.23]}, {"donor": "H₂O", "B3LYP-D4_lengths_Å": [2.033, 2.035, 2.06, 2.317, 2.327], "ωB97M-V_bond_orders": [0.17, 0.18, 0.16, 0.07, 0.07]}], "ωB97M-V_charges_e": {"Cu": 1.44, "H₂NSO₃": -0.74, "H₂O, on average": 0.06}, "ωB97M-V_spin_on_the_centre": 0.78, "most_positive_proton": {"on": "O", "ωB97M-V_charge_e": 0.44, "B3LYP-D4_bond_length_Å": 0.973}, "ωB97M-V_levels_eV": {"highest filled": -10.714, "lowest empty": -1.065}, "ωB97M-V_dipole_D": 24.36, "ωB97M-V_SMD_solvation_energy_kJ_per_mol": -456.1, "B3LYP-D4_zero_point_energy_kJ_per_mol": 435.1, "symmetry_number": 4, "searched": {"relaxations by the learned potential": 220, "constitutions ranked by DFT": 22, "forms that DFT began to relax": 9}, "other_forms": [{"form": "[Cu(H₂NSO₃)(H₂O)₄]⁺", "spin": "doublet", "shape": "square pyramidal", "donors": {"amide N of H₂NSO₃": 1, "H₂O": 4}, "free_energy_above_it_with_no_outer_waters_kJ_per_mol": {"ωB97M-V": 5.5, "PBE0-D3(BJ)": 2.8, "r²SCAN-D4": 4.7, "LC-ωPBE-D3(BJ)": 0.3}}], "B3LYP-D4_harmonic_wavenumbers_cm⁻¹": "42 56 70 80 88 101 104 108 129 134 141 160 169 170 176 195 209 223 276 287 289 340 353 366 384 403 420 456 486 521 526 558 569 615 625 635 658 696 713 843 1037 1087 1117 1214 1230 1539 1572 1575 1581 1587 1588 3431 3440 3507 3583 3730 3734 3765 3783 3804 3807 3812 3842", "B3LYP-D4_atoms_Å": "Cu 0.000 0.000 0.000; O 4.332 0.560 1.018; S 2.927 0.679 1.350; N 2.056 0.097 -0.029; O 2.455 2.049 1.488; O 2.487 -0.218 2.414; H 2.302 0.681 -0.838; H 2.381 -0.855 -0.241; O -0.013 1.061 -1.765; O 0.038 -1.115 1.702; O -2.026 -0.160 0.027; O -0.296 2.039 1.058; O 0.158 -1.924 -1.300; H 0.860 -0.892 2.201; H -0.336 1.968 -1.627; H -0.596 0.679 -2.443; H -0.704 -0.903 2.292; H -2.471 0.622 -0.341; H -2.342 -0.912 -0.504; H -0.813 1.955 1.874; H 0.609 2.272 1.352; H -0.184 -2.717 -0.858; H -0.308 -1.895 -2.151", "its_clusters_with_outer_waters": [{"hydrogen_bonds_given_to_the_outer_waters": 10, "hydrogen_bonds_taken_from_them": 5, "ωB97M-V_charge_on_them_e": 0.41, "B3LYP-D4_bonds_to_the_centre_Å": {"amide N of H₂NSO₃": [2.077], "H₂O": [2.022, 2.038, 2.039, 2.392, 2.445]}, "ωB97M-V_chemical_potential_less_that_with_no_outer_waters_kJ_per_mol": -17.0}], "the_first_cluster's_B3LYP-D4_atoms_Å": "Cu 0.000 0.000 0.000; O 4.372 0.172 1.066; S 2.977 0.411 1.389; N 2.076 -0.038 0.007; O 2.650 1.820 1.582; O 2.461 -0.467 2.441; H 2.393 0.562 -0.777; H 2.343 -1.011 -0.247; O 0.020 1.004 -1.774; O -0.024 -1.161 1.675; O -2.021 -0.023 0.056; O -0.067 2.087 1.167; O -0.017 -2.017 -1.382; H 0.817 -1.020 2.170; H -0.407 1.891 -1.671; H -0.501 0.482 -2.453; H -0.782 -0.894 2.265; H -2.498 0.743 -0.362; H -2.450 -0.849 -0.305; H -0.546 2.065 2.033; H 0.880 2.198 1.394; H -0.577 -2.658 -0.912; H -0.527 -1.716 -2.170; O -2.367 -0.474 2.781; H -2.523 -0.237 1.841; H -2.777 -1.367 2.898; O -3.352 2.021 -1.093; H -4.062 2.406 -0.558; H -2.619 2.684 -1.103; O 2.609 -2.691 -1.033; H 1.657 -2.609 -1.273; H 2.646 -3.414 -0.389; O -3.883 0.147 -3.071; H -3.759 0.848 -2.392; H -4.412 -0.535 -2.630; O -1.289 -0.639 -3.375; H -1.049 -0.658 -4.332; H -2.252 -0.415 -3.319; O -1.328 1.933 3.582; H -1.804 1.080 3.472; H -2.020 2.596 3.728; O -1.028 3.369 -0.976; H -0.655 3.106 -0.095; H -0.696 4.255 -1.181; O -1.276 -3.514 0.877; H -0.797 -4.354 0.944; H -0.672 -2.819 1.223; O -0.501 -0.723 -6.011; H -1.174 -1.070 -6.618; H -0.285 0.155 -6.365; O -3.217 -3.078 2.871; H -4.105 -3.239 2.517; H -2.602 -3.354 2.154; O 2.670 1.547 -2.404; H 2.855 2.480 -2.218; H 1.691 1.473 -2.374; O -3.245 -2.283 -0.681; H -2.656 -2.895 -0.191; H -3.116 -2.506 -1.616"}], "run_times": ["a search by a learned potential (OrbMol-v2, with a cheap continuum), with single points by B3LYP-D4 in C-PCM water in PySCF, 3 runs (3 to 19 atoms): 18 to 197 s each on 8 vCPUs (AMD EPYC).", "relaxation of the likeliest forms by B3LYP-D4 in C-PCM water, in PySCF, 4 runs (13 to 20 atoms): 296 to 808 s each on 8 vCPUs (AMD EPYC, Intel Xeon).", "a search by a learned potential (OrbMol-v2, with a cheap continuum), with single points and forces by B3LYP-D4 in C-PCM water in PySCF (19 atoms): 230 s on 8 vCPUs (AMD EPYC).", "relaxation of the likeliest forms by B3LYP-D4 in C-PCM water, in PySCF, 3 runs (3 to 7 atoms): 17 to 68 s each on 4 vCPUs (AMD EPYC, Intel Xeon).", "vibrations by B3LYP-D4 in C-PCM water, in PySCF, 3 runs (3 to 7 atoms): 5 to 64 s each on 4 vCPUs (AMD EPYC).", "def2-TZVPD single points in PySCF, in four functionals in SMD water, and in ωB97M-V also in C-PCM and a vacuum, 21 runs (3 to 23 atoms): 11 to 1,180 s each on 4 vCPUs (AMD EPYC, Intel Xeon).", "vibrations by B3LYP-D4 in C-PCM water, in PySCF, 12 runs (13 to 23 atoms): 98 to 792 s each on 16 vCPUs (AMD EPYC, Intel Xeon).", "a search of outer waters by a learned potential (OrbMol-v2, with a cheap continuum), 10 runs (43 to 59 atoms): 357 to 1,213 s each on 32 vCPUs (AMD EPYC, Intel Xeon).", "relaxation with outer waters by B3LYP-D4 in C-PCM water, in PySCF, 8 runs (43 to 55 atoms): 400 to 1,263 s each on 16 vCPUs (AMD EPYC, Intel Xeon).", "vibrations with outer waters by B3LYP-D4 in C-PCM water, in PySCF, 26 runs (43 to 59 atoms): 1,062 to 2,818 s each on 32 vCPUs (AMD EPYC, Intel Xeon).", "def2-TZVPD single points in PySCF, in three functionals in SMD water, 8 runs (43 to 55 atoms): 456 to 1,498 s each on 16 vCPUs (AMD EPYC).", "a search by a learned potential (OrbMol-v2, with a cheap continuum), with single points and forces by B3LYP-D4 in C-PCM water in PySCF, 4 runs (7 to 23 atoms): 55 to 758 s each on 16 vCPUs (AMD EPYC, Intel Xeon).", "relaxation of the likeliest forms by B3LYP-D4 in C-PCM water, in PySCF, 2 runs (23 atoms): 1,066 to 1,371 s each on 16 vCPUs (AMD EPYC).", "relaxation with outer waters by B3LYP-D4 in C-PCM water, in PySCF, 2 runs (59 atoms): 1,076 to 1,702 s each on 32 vCPUs (AMD EPYC).", "def2-TZVPD single points in PySCF, in three functionals in SMD water, 2 runs (59 atoms): 1,350 to 1,703 s each on 32 vCPUs (AMD EPYC).", "a search by a learned potential (OrbMol-v2, with a cheap continuum), with single points by B3LYP-D4 in C-PCM water in PySCF (19 atoms): 133 s on 16 vCPUs (AMD EPYC)."]}